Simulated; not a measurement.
{"formula": "Ba4PuNb3O12", "space_group": "Im-3m", "property": "electric field gradients and quadrupole couplings", "method": {"name": "r²SCAN+U (U = 1 eV on Pu)", "program": "dft", "known_error": "In our tests on 74 crystals, none a known magnet or with a U, 83 quadrupole couplings lay typically 10% from the measured ones, but small ones can be far off, and in four salts with nearly degenerate d orbitals Fe's Mössbauer splittings were mostly 1.6 to 3 times too large."}, "notes": ["The gradients are for atoms at rest. Vzz is the tensor's principal value of largest size. A coupling is the size of eQVzz/h, for the isotope's tabulated quadrupole moment Q (Stone, IAEA, INDC(NDS)-0833, 2021). A site's number counts its element's sites in the structure's order.", "Spin–orbit coupling is left out, which can move the gradients at and beside Pu. In our tests it moved some heavy elements' by next to nothing, and Bi's in Bi₂Se₃ by over half.", "The remaining notes are on the crystal's structure and ground state.", "r²SCAN+U can choose the wrong magnetic order, or give one to a crystal that really has none."], "caution": "Some of these results are doubtful; see the notes after them.", "structure": {"cell": {"a": 8.404}, "sites": [["Ba", "8c", 0.25, 0.25, 0.25], ["Pu", "2a", 0, 0, 0], ["Nb", "6b", 0, 0.5, 0.5], ["O", "12d", 0.25, 0, 0.5], ["O", "12e", 0.2671, 0, 0]], "relaxed_in": "r²SCAN+U (U = 1 eV on Pu)", "starting_structure": "a calculated one from the Alexandria database"}, "values": {"sites": {"Ba": {"Vzz_1e21_V_per_m2": 4.5, "asymmetry": 0.07, "isotope": "137Ba", "quadrupole_coupling_size_MHz": 25.7, "highest_NQR_line_MHz": 12.9}, "Pu": {"Vzz_1e21_V_per_m2": null}, "Nb": {"Vzz_1e21_V_per_m2": -14.8, "asymmetry": 0.01, "Vzz_axis": "along ⟨100⟩ (towards a neighbouring O)", "isotope": "93Nb", "quadrupole_coupling_size_MHz": 115, "highest_NQR_line_MHz": 19.1}, "O1": {"Vzz_1e21_V_per_m2": 2.4, "asymmetry": 0.01, "isotope": "17O", "quadrupole_coupling_size_MHz": 1.49, "highest_NQR_line_MHz": 0.446}, "O2": {"Vzz_1e21_V_per_m2": -3.48, "asymmetry": 0.01, "isotope": "17O", "quadrupole_coupling_size_MHz": 2.15, "highest_NQR_line_MHz": 0.646}}}, "ground_state": {"method": "r²SCAN+U", "program": "dft", "energy_above_hull_meV_per_atom": 47, "magnetic_order": "antiferromagnetic"}, "notes_on_the_results": {"notes": ["In 10²¹ V/m², Vzz comes out as −9.06 (asymmetry 0.22) at Pu. That isn't given as a value, since the f shell may be partly filled, and this calculation can't be relied on for which of its orbitals are filled.", "Among the atoms of Nb, Vzz lies along 3 different directions.", "By Löwdin's projections, Nb's d orbitals hold 3.31 electrons, and dxy + dx²−y² − (dxz + dyz)/2 − dz² is +0.23, with z along the axis of Vzz. These counts move charge from anions to cations, so they compare only between sites with like neighbours, and to about 0.03 electron. A positive imbalance makes Vzz more positive, but uneven p orbitals, which aren't counted, often outweigh it.", "At Ba, O1 and O2, a coarser mesh of k-points may change the gradient by up to a quarter, or by 0.04 × 10²¹ V/m² where it is small.", "The gradients are those of the magnetic state, whose order, uneven filling of the orbitals or slight distortion can give a site a gradient or an asymmetry that the structure's symmetry forbids. Where it makes a site's atoms differ, the largest is given. Vzz runs from −14.8 to −13.9 at Nb, from +4.23 to +4.50 at Ba, from +1.99 to +2.40 at O1 and from −3.48 to −2.08 at O2. An NQR line leaves out the hyperfine field of that order, which would split it.", "The remaining notes are on the crystal's structure and ground state.", "The ground state's moments on plutonium are the spins alone, without the orbital moments that spin–orbit coupling brings. The real moments on plutonium, and their order, may be quite different, or they may vanish.", "An order of the f orbitals shifts atoms by up to 0.04 Å, which is averaged out in the structure that is given.", "The electrons with a U may settle in several states, and this is the lowest that a search found in this cell.", "The crystal comes out as a metal with its U, which suits insulators: a U favours moments, and an order of charges or orbitals that would open a gap can be missed."]}, "run_times": {"this_property": ["r²SCAN+U single point with electric field gradients, 2 runs (40 atoms, spin-polarised): 34 s (96 k-points) and 3.1 min (180 k-points) on 16 vCPUs.", "r²SCAN+U single point (40 atoms, 144 k-points, spin-polarised): 46 s on 16 vCPUs (AMD EPYC).", "Together these used 71 vCPU-minutes."]}}